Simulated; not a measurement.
{"fragment": "AlCl3F", "formula": "AlCl3F", "face": "Al₃Ta(110)", "about": "Part of a network of reactions for the thermal atomic layer deposition of Al3Ta on itself. The slab was cut from the crystal at rev-vdW-DF2's lattice (a = 3.846, c = 8.550 Å), and is 8.1 Å thick, with its lowest 57% of atoms held and Al outermost. In rev-vdW-DF2 it had the lowest surface energy of 23 endings of 9 low-index faces that aren't polar, each in its smallest cell, at chemical potentials midway between those of the film's equilibria with its two neighbouring solids. In rev-vdW-DF2's tests of this slab with Cl, CO and an adatom, a finer k-mesh than the energies' moved an energy of adsorption by up to 0.01 eV (0.7%), a wider cell (where the site was the same) by 0.01 eV (0.6%), and more held layers by 0.04 eV (2.3%), where the percentages are of those energies' mean size.", "method": "Plane-wave PAW DFT. rev-vdW-DF2 made the structures and vibrations, from starts that learned potentials proposed, and r²SCAN+rVV10, optB88-vdW and RPBE are single points on those structures. optB88-vdW is close kin to rev-vdW-DF2, so their agreement shows little, and RPBE has no dispersion, so it binds large fragments too weakly. A star marks what is adsorbed. Each fragment is alone in its cell on a clean face, where a film that grows is crowded and rough. Energies are electronic, with no zero-point energy unless they say so. The slab is Al66Ta18, with its lowest 48 atoms held, in a cell of 1.40 nm² by 27.5 Å, with a dipole correction. Its k-mesh is 2×2 shifted for structures and 3×3 for energies, which are extrapolated from a Gaussian smearing of 0.2 eV. Each energy had a search for lower electronic states. rev-vdW-DF2's also tested for a magnet, and the other methods have spin only where it found one. Free molecules and solids were relaxed in rev-vdW-DF2 too, in cells and meshes of their own, and each method has one cutoff for them and the slab. Atoms count as bonded within 1.22 times the sum of their covalent radii plus 0.1 Å, and hollows of different stacking aren't told apart. Wavenumbers are with the slab held still, so by the reduced mass the stretch of a bond to one of its atoms is too low, by up to about half where that atom is much the lighter.", "search": "The learned potential PET-MAD relaxed 112 starts, which were made by docking it at random sites. It then tried 96 changes to the lowest. Another learned potential relaxed 144 more starts. DFT relaxed 2 of the proposed structures.", "known_errors": ["Against 9 binding energies of H, O and small molecules on Ru, Rh and Ir, derived from measurements, the mean absolute error was 0.33 eV (29% of the mean size) in rev-vdW-DF2, 0.49 (43%) in r²SCAN+rVV10, 0.33 (29%) in optB88-vdW and 0.29 (25%) in RPBE. In rev-vdW-DF2, all of them were too strong. RPBE's error is mostly that of NH₃ and two alkanes, which it binds too weakly or not at all. In rev-vdW-DF2, 7 differences between them of over 0.2 eV (0.61 on average) were 25% off, and 100% had the right sign. So rev-vdW-DF2 missed our pass mark (0.2 eV and 25%, with differences under 50% off and 85% right in sign). Trends between faces are barely tested. No measured case had a halogen, a precursor or a large ligand, or was on Mo or a compound.", "In all 26 whole reactions that were checked against tabulated enthalpies (of metal halides, carbonyls and RuO₄), all four methods put the way from the gaseous precursor to the film too far uphill, by a mean 1.6 to 1.9 eV a molecule (47% to 57% of the mean size). Their spread doesn't show this error, and how it's shared among the steps is unknown.", "A random 75 early fragments were searched again, about three times as hard and from another seed. In rev-vdW-DF2 that found a state over 0.1 eV lower (3% of a mean formation energy) in 6 of them, by at most 0.8 eV. The larger ones among them had had about 50 to 65 starts on PET-MAD, where later ones have 112."], "first_starts_that_became_something_else_on_PET-MAD": {"AlCl2F* + Cl*": 13, "AlCl3* + F*": 6, "AlClF* + 2 Cl*": 2}, "formation_energy_eV": {"reaction": "Al(solid) + 3 HCl(g) + HF(g) → AlCl3F* + 2 H2(g)", "rev-vdW-DF2": -7.16, "r²SCAN+rVV10": -7.5, "optB88-vdW": -7.52, "RPBE": -5.8, "range": "1.72 eV, 25% of their mean size (0.36 eV without RPBE)", "signs": "agree"}, "in_rev-vdW-DF2": {"bonded": "Al to 4 Al and 1 Ta; Cl to 1 Al (×3); F to 1 Al", "bonds_to_the_slab_Å": {"Al1–Ta(s)": [2.76], "Al1–Al(s)": [2.84, 2.92, 2.94, 3.02], "Cl2–Al(s)": [2.45], "Cl3–Al(s)": [2.31], "Cl4–Al(s)": [2.41], "F5–Al(s)": [1.86]}, "own_bonds_Å": {"Al1–Cl2": 2.33, "Al1–Cl3": 2.52, "Al1–Cl4": 2.36, "Al1–F5": 1.91}, "bader_charge_e": -1.82, "bader_charges_e": {"Al1": 1.67, "Cl2": -0.84, "Cl3": -0.85, "Cl4": -0.84, "F5": -0.96}, "work_function_eV": {"clean": 4.01, "with_it": 4.55}, "d_band_centre_of_the_bonded_atoms_when_clean_eV": 0.47, "largest_move_of_a_slab_atom_Å": 0.11, "poses_and_their_eV_above_it_on_the_structures_mesh": [["Al to 4 Al and 1 Ta; Cl to 1 Al (×3); F to 1 Al", 0.0], ["Cl to 1 Al; F to 1 Al", 0.49]], "structure_Å": "Al1 0.00 0.00 1.52; Cl2 1.53 1.51 2.42; Cl3 -1.65 1.71 2.35; Cl4 -1.48 -1.59 2.44; F5 1.27 -1.39 1.82; Ta(s) -0.08 0.08 -1.24; Al(s) 1.35 -2.04 0.08; Al(s) -1.48 2.22 0.10; Al(s) -1.50 -2.05 0.08; Al(s) 1.33 2.20 0.08"}, "run_times": ["a search for a fragment's poses with the learned potential PET-MAD (89 atoms): 430 s on 16 vCPUs (AMD EPYC).", "relaxations with a learned potential, and not DFT (89 atoms): 34 s on one shared H100.", "rev-vdW-DF2 relaxation of a slab, 3 runs (84 to 89 atoms): 35 to 73 s each on 16 vCPUs (AMD EPYC).", "rev-vdW-DF2 single point on a slab, with a search for lower electronic states, 3 runs (84 to 89 atoms): 17 to 389 s each on 16 vCPUs (AMD EPYC, Intel Xeon).", "r²SCAN+rVV10 single point on a slab, with a search for lower electronic states, 2 runs (84 to 89 atoms): 101 to 208 s each on 16 vCPUs (AMD EPYC).", "optB88-vdW single point on a slab, with a search for lower electronic states, 2 runs (84 to 89 atoms): 38 to 116 s each on 16 vCPUs (AMD EPYC, Intel Xeon).", "RPBE single point on a slab, with a search for lower electronic states, 2 runs (84 to 89 atoms): 38 to 43 s each on 16 vCPUs (AMD EPYC).", "rev-vdW-DF2 force constants of an adsorbate by finite differences in the DFT code (89 atoms): 402 s on 16 vCPUs (AMD EPYC)."]}